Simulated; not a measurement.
{"series": "Loss of Cl from MoClₙ as a radical, in the gas", "what_changes": "the number of ligands, n", "about": "These values are gathered from the members' own records, and the series may have further members that aren't given here. A pair of members is compared in the methods that have both. The methods disagree on it if two put it in opposite orders, each by more than any stated margin, and it's otherwise too close to tell if one is within that margin. Signs are counted likewise. A percentage is null where the mean size is within the margin. Agreement between methods doesn't show that they're right.", "quantities": [{"quantity": "the reaction's enthalpy at 298 K, in kJ/mol", "methods_and_checks": ["Single points, in Gaussian bases, on PBE0-D3(BJ) structures, with shared vibrational and spin–orbit terms. CCSD(T) is in a triple-zeta basis, with MP2's correction to quadruple zeta. A member may never have been made. The check that follows covers only the members that are marked as within it. On 30 measured transition metals' bond enthalpies (nearly all to F, Cl or methyl, and none of them to Zr or Hf), ωB97M-V is off by a mean of 18 kJ/mol (4.8%), and passes the marks that were set beforehand."], "members": [{"member": "MoCl6", "note": "It's within the check.", "ωB97M-V": 90.9, "PBE0-D3(BJ)": 128.3, "r²SCAN-D4": 167.5, "ωB97M(2)": 128.6, "CCSD(T)": 112.0}, {"member": "MoCl5", "note": "It's within the check.", "ωB97M-V": 165.0, "PBE0-D3(BJ)": 181.7, "r²SCAN-D4": 204.3, "ωB97M(2)": 185.4, "CCSD(T)": 174.6}, {"member": "MoCl4", "note": "It's within the check.", "ωB97M-V": 322.0, "PBE0-D3(BJ)": 333.4, "r²SCAN-D4": 355.9, "ωB97M(2)": 331.5, "CCSD(T)": 319.0}, {"member": "MoCl3", "note": "It's within the check.", "ωB97M-V": 383.2, "PBE0-D3(BJ)": 385.0, "r²SCAN-D4": 393.8, "ωB97M(2)": 386.7, "CCSD(T)": 378.0}, {"member": "MoCl2", "note": "It's within the check.", "ωB97M-V": 384.6, "PBE0-D3(BJ)": 380.4, "r²SCAN-D4": 386.4, "ωB97M(2)": 387.8, "CCSD(T)": 378.3}, {"member": "MoCl", "note": "It's within the check.", "ωB97M-V": 376.4, "PBE0-D3(BJ)": 366.5, "r²SCAN-D4": 368.3, "ωB97M(2)": 371.9, "CCSD(T)": 360.3}], "agreement": {"margin": 4.0, "all methods": {"on_each_member's_sign": {"agree": 6, "disagree": 0}, "on_each_pair's_order": {"agree": 14, "disagree": 0, "too_close_to_tell": 1}}, "PBE0-D3(BJ) against ωB97M-V": {"on_each_member's_sign": {"agree": 6, "disagree": 0}, "on_each_pair's_order": {"agree": 14, "disagree": 0, "too_close_to_tell": 1}, "mean_difference": 8.87, "mean_absolute_difference_as_percent_of_the_mean_size": 4.7, "mean_absolute_difference_in_changes_between_members_as_percent_of_their_mean_size": 14.2}, "r²SCAN-D4 against ωB97M-V": {"on_each_member's_sign": {"agree": 6, "disagree": 0}, "on_each_pair's_order": {"agree": 14, "disagree": 0, "too_close_to_tell": 1}, "mean_difference": 25.7, "mean_absolute_difference_as_percent_of_the_mean_size": 9.9, "mean_absolute_difference_in_changes_between_members_as_percent_of_their_mean_size": 25.7}, "ωB97M(2) against ωB97M-V": {"on_each_member's_sign": {"agree": 6, "disagree": 0}, "on_each_pair's_order": {"agree": 14, "disagree": 0, "too_close_to_tell": 1}, "mean_difference": 11.6, "mean_absolute_difference_as_percent_of_the_mean_size": 4.6, "mean_absolute_difference_in_changes_between_members_as_percent_of_their_mean_size": 12.3}, "CCSD(T) against ωB97M-V": {"on_each_member's_sign": {"agree": 6, "disagree": 0}, "on_each_pair's_order": {"agree": 14, "disagree": 0, "too_close_to_tell": 1}, "mean_difference": 0.0167, "mean_absolute_difference_as_percent_of_the_mean_size": 3.6, "mean_absolute_difference_in_changes_between_members_as_percent_of_their_mean_size": 10.8}}}, {"quantity": "the length of the bond that breaks, in Å", "methods_and_checks": ["Relaxed in PBE0-D3(BJ), in the DFT code. On 33 measured gas-phase bond lengths, PBE0-D3(BJ) is off by a mean of 0.009 Å (0.5%), and passes the marks that were set beforehand."], "members": [{"member": "MoCl6", "PBE0-D3(BJ)": 2.279}, {"member": "MoCl5", "PBE0-D3(BJ)": 2.291}, {"member": "MoCl4", "PBE0-D3(BJ)": 2.228}, {"member": "MoCl3", "PBE0-D3(BJ)": 2.239}, {"member": "MoCl2", "PBE0-D3(BJ)": 2.263}, {"member": "MoCl", "PBE0-D3(BJ)": 2.288}]}]}